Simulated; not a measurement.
{"material": "amorphous SiO₂/largely crystalline HfO₂ with an oxide layer of 75% Gd and 25% In", "family": "dipole layers between amorphous silica and largely crystalline hafnia", "design": {"dopant": "Gd", "codopant": "In", "share": 25}, "added_cations_1e14_per_cm2": {"Gd": 5.44, "In": 1.81}, "method": "Learned potentials made this structure. NEP89 quenched the two films, and PET-MAD relaxed them, and then, with every mass set to 25 u, melted the middle of the stack at 5000 K, held it at 3200 K for 4.5 ps, cooled it to 1400 K in 9 ps and then to 100 K, and relaxed it. r²SCAN in VASP at 420 eV (PAW, Γ point, dipole correction) then relaxed it for up to 12 steps, towards 0.12 eV/Å. Atoms tagged 0 stayed where the potentials put them, and those tagged 2 moved as one body. A threshold shift is the vacuum step of a blank, which is the same stack with a layer of HfO₂, less this stack's. The learned potential is poor for open 4f shells, so it melted Y in place of Gd, and only the DFT relaxation tells the two apart. There Gd is trivalent, with its 4f electrons held in the core, so their levels are left out of the gap. Our DFT code has no PAW file of Eu, Gd or Yb with 4f in the core, so VASP calculated these cells. The undoped ones are our DFT code's.", "check_against_measurements": "This method missed its check: for six elements, differences between mean shifts were 0.32 V off, where 0.25 was allowed and predicting no change gives 0.44. That supports a large change's direction, and not its size. The other quantities are unchecked. Measured with Gd alone, in other stacks: about −0.35 V from a cap of unknown dose, though +0.11 V without the gate's silicon overlayer (Caraveo-Frescas et al., Applied Physics Letters, 2012). No measured shift was compared for In.", "limits": "There is no silicon channel, gate metal or fixed charge, and the layer was put at the interface by hand. The potentials have no explicit long-range electrostatics. PET-MAD's energies favour large dipoles more than r²SCAN's do, so it probably exaggerates differences between layers. The slab's free faces can set its gap. The melt's height is fixed by an assumed volume for each oxide, which the added thickness mostly repeats.", "note": "This is one small glass. Its step scatters from glass to glass by 0.6 to 1.2 V, depending on the layer, so only the mean of many is a prediction. A state's shares are of its weight inside VASP's PAW spheres, and another division would give other shares.", "zero_of_the_shifts": "The blank only adds HfO₂ to HfO₂, which should shift nothing, yet its vacuum step lies 0.26 ± 0.05 V from that of the stack with no layer, for an unknown cause. So the zero of these shifts is unsure by about that much, and those from the blank were mostly more negative than the measured ones.", "threshold_shift_of_all_cells_V": {"mean": -0.324, "standard_error": 0.075, "cells": 127, "mean_from_the_stack_with_no_layer": -0.064}, "r2SCAN": {"vacuum_step_hafnia_less_silica_eV": 0.177, "slab_gap_eV": 3.304, "highest_filled_state_shares": {"O": 0.93, "Si": 0.0, "Hf": 0.04, "In": 0.0, "Gd": 0.04}, "lowest_empty_state_shares": {"O": 0.43, "Si": 0.02, "Hf": 0.07, "In": 0.4, "Gd": 0.08}, "threshold_shift_V": -0.911, "largest_force_left_eV_per_angstrom": 0.368, "dopants": {"Gd": {"effective_coordination_number": 4.94, "oxygen_bond_angstrom": 2.284, "share_of_its_oxygens_on_Si": 0.4, "share_of_its_oxygens_on_Hf": 0.68}, "In": {"effective_coordination_number": 3.79, "oxygen_bond_angstrom": 2.078, "share_of_its_oxygens_on_Si": 0.33, "share_of_its_oxygens_on_Hf": 0.5}}, "Si_O_Si_bridges": 43, "oxygens_on_one_Si": 10, "O_O_bonds": 0}, "structure_from_the_learned_potentials": {"cell_angstrom": [10.5, 10.5, 29.0], "elements": "O O Si O O O O O O O Si O O O Si Si O O Si Si O O Si Si O O Si O Si Si O Si Si Si Si Si O Si Si O Si O Si O O O O O Si O O O O O O Si O O O O O O O Si O O Si O O O O O O Hf Hf Hf O O O Hf O O O O O Hf O O O Hf Hf Hf O O O Hf O O O O O Hf O O O O O O O Hf O O O O Hf O Hf O O Hf Hf O O O Hf O O O O O Hf O Hf Hf Hf Hf O Hf O O O Hf O Hf O In O Gd O O Gd O O In O O O O Gd Gd Gd Gd O O", "tags": "10100010110100101111011010000011100011111111101011110000100000100001011122112221211122111112122221211212212122121111121221112222222111121112222111111111111111111111", "positions_angstrom": [[8.507, 8.53, 10.046], [10.096, 2.97, 6.029], [1.038, 9.55, 11.097], [10.276, 7.886, 8.153], [8.275, 9.634, 7.509], [0.673, 5.413, 7.271], [8.017, 4.021, 10.456], [6.567, 9.819, 5.364], [1.268, 6.316, 9.685], [10.359, 10.31, 12.006], [7.968, 6.648, 6.378], [6.846, 0.783, 12.955], [10.433, 0.871, 7.574], [6.603, 4.826, 8.37], [7.868, 1.463, 14.038], [10.237, 1.318, 6.019], [1.569, 5.686, 12.24], [0.392, 3.89, 10.527], [10.106, 1.413, 11.932], [0.669, 6.461, 11.196], [8.426, 7.992, 5.522], [1.168, 1.933, 11.893], [5.329, 0.695, 12.342], [3.906, 7.888, 7.928], [2.622, 9.856, 11.288], [9.047, 0.356, 5.395], [1.273, 0.52, 8.405], [5.052, 3.951, 6.549], [8.095, 9.594, 5.896], [8.754, 8.41, 8.461], [5.346, 4.322, 10.5], [3.931, 8.875, 11.079], [4.543, 2.902, 10.155], [2.573, 0.771, 5.865], [4.541, 2.48, 7.0], [5.128, 10.182, 6.03], [5.174, 1.791, 11.1], [1.592, 2.792, 10.578], [8.279, 7.329, 11.158], [8.038, 8.021, 12.59], [6.794, 4.961, 9.973], [5.203, 9.76, 11.554], [2.343, 3.933, 15.14], [3.752, 7.657, 12.156], [9.536, 6.276, 11.135], [2.347, 10.496, 7.301], [4.227, 0.924, 13.463], [4.578, 6.407, 7.78], [9.42, 3.392, 9.986], [3.08, 3.439, 10.754], [6.982, 6.419, 10.644], [9.247, 1.988, 13.167], [7.896, 7.128, 7.947], [5.435, 1.147, 6.711], [3.135, 2.264, 6.204], [9.962, 4.317, 6.992], [9.395, 1.846, 10.529], [4.354, 2.448, 8.606], [2.32, 7.533, 7.69], [6.473, 6.124, 6.021], [8.878, 5.3, 6.268], [1.109, 0.936, 5.184], [4.058, 8.389, 9.509], [0.96, 6.769, 8.165], [9.624, 3.639, 8.438], [4.681, 8.892, 6.915], [5.628, 5.337, 7.172], [1.71, 1.86, 9.25], [3.78, 10.468, 5.106], [0.734, 8.062, 11.561], [1.442, 2.634, 14.757], [0.825, 9.938, 9.531], [5.796, 5.628, 21.884], [7.051, 2.126, 23.465], [8.513, 3.947, 18.47], [6.055, 2.031, 19.63], [8.52, 5.631, 22.07], [5.797, 2.127, 21.883], [5.759, 0.378, 23.84], [4.949, 7.479, 16.939], [5.758, 7.383, 23.84], [5.142, 8.275, 14.958], [7.931, 8.274, 15.346], [6.971, 0.211, 19.32], [0.504, 3.879, 23.832], [9.636, 7.379, 22.358], [1.504, 0.066, 19.212], [9.794, 7.355, 20.312], [4.558, 3.932, 20.181], [3.267, 0.54, 18.325], [1.262, 6.594, 16.92], [7.054, 9.125, 23.465], [9.818, 2.199, 18.095], [3.272, 2.13, 22.08], [5.8, 9.124, 21.882], [9.634, 3.879, 22.357], [0.505, 0.378, 23.832], [7.236, 2.416, 17.945], [8.521, 9.128, 22.072], [6.252, 6.19, 15.976], [4.988, 7.336, 20.291], [4.384, 7.382, 22.37], [7.636, 5.839, 18.867], [8.201, 7.377, 23.888], [2.946, 3.879, 23.892], [7.113, 3.738, 20.042], [5.758, 3.881, 23.84], [2.236, 2.452, 18.948], [8.199, 3.879, 23.884], [1.796, 9.128, 23.465], [2.908, 0.478, 16.458], [0.504, 7.379, 23.832], [4.784, 5.639, 18.083], [1.592, 9.534, 14.104], [5.941, 5.544, 19.793], [3.415, 4.26, 13.954], [0.468, 1.931, 19.688], [0.547, 5.623, 21.876], [10.074, 3.925, 20.112], [1.798, 5.627, 23.464], [7.053, 5.629, 23.465], [10.08, 5.711, 17.999], [4.525, 0.389, 20.205], [8.376, 4.536, 16.573], [9.635, 0.38, 22.359], [3.269, 9.131, 22.079], [2.945, 0.38, 23.894], [3.27, 5.63, 22.078], [0.544, 2.127, 21.878], [8.201, 0.378, 23.887], [4.385, 0.38, 22.371], [9.726, 0.4, 20.266], [6.867, 7.062, 14.138], [0.11, 9.101, 19.56], [5.637, 9.174, 19.632], [4.386, 3.881, 22.368], [2.043, 5.199, 18.565], [3.536, 3.905, 18.385], [1.158, 4.992, 15.537], [0.546, 9.124, 21.877], [8.517, 2.128, 22.071], [1.798, 2.128, 23.464], [2.944, 7.379, 23.893], [0.527, 5.824, 19.736], [3.492, 3.791, 16.32], [3.227, 8.33, 14.291], [3.015, 7.196, 16.11], [9.436, 4.189, 14.862], [8.369, 5.757, 14.07], [6.52, 8.177, 18.034], [5.595, 4.269, 15.143], [9.357, 9.151, 18.046], [10.466, 7.591, 15.863], [2.469, 0.889, 14.553], [5.584, 5.606, 13.402], [8.552, 0.458, 15.12], [4.213, 9.18, 18.171], [1.3, 7.632, 18.732], [8.389, 7.114, 17.205], [9.662, 8.902, 14.346], [8.367, 0.579, 17.588], [3.76, 5.391, 12.192], [7.29, 2.847, 14.61], [4.651, 2.109, 18.186]]}, "structure_after_r2SCAN": {"cell_angstrom": [10.5, 10.5, 29.0], "elements": "O O Si O O O O O O O Si O O O Si Si O O Si Si O O Si Si O O Si O Si Si O Si Si Si Si Si O Si Si O Si O Si O O O O O Si O O O O O O Si O O O O O O O Si O O Si O O O O O O Hf Hf Hf O O O Hf O O O O O Hf O O O Hf Hf Hf O O O Hf O O O O O Hf O O O O O O O Hf O O O O Hf O Hf O O Hf Hf O O O Hf O O O O O Hf O Hf Hf Hf Hf O Hf O O O Hf O Hf O In O Gd O O Gd O O In O O O O Gd Gd Gd Gd O O", "tags": "10100010110100101111011010000011100011111111101011110000100000100001011122112221211122111112122221211212212122121111121221112222222111121112222111111111111111111111", "positions_angstrom": [[8.49, 8.513, 10.04], [10.096, 2.97, 6.029], [1.085, 9.499, 11.094], [10.276, 7.886, 8.153], [8.275, 9.634, 7.509], [0.673, 5.413, 7.271], [8.003, 3.939, 10.442], [6.567, 9.819, 5.364], [1.267, 6.262, 9.66], [10.377, 10.257, 11.961], [7.968, 6.648, 6.378], [6.979, 0.653, 12.67], [10.433, 0.871, 7.574], [6.603, 4.826, 8.37], [7.94, 1.328, 13.797], [10.237, 1.318, 6.019], [1.559, 5.658, 12.232], [0.366, 3.851, 10.557], [10.159, 1.349, 11.829], [0.674, 6.41, 11.173], [8.426, 7.992, 5.522], [1.231, 1.843, 11.801], [5.418, 0.59, 12.195], [3.906, 7.888, 7.928], [2.668, 9.794, 11.256], [9.047, 0.356, 5.395], [1.273, 0.52, 8.405], [5.052, 3.951, 6.549], [8.095, 9.594, 5.896], [8.754, 8.41, 8.461], [5.355, 4.296, 10.5], [3.979, 8.804, 11.058], [4.53, 2.899, 10.152], [2.573, 0.771, 5.865], [4.541, 2.48, 7.0], [5.128, 10.182, 6.03], [5.15, 1.768, 11.064], [1.61, 2.794, 10.533], [8.275, 7.28, 11.116], [8.014, 7.927, 12.555], [6.795, 4.908, 9.973], [5.282, 9.718, 11.336], [2.352, 3.639, 14.902], [3.884, 7.62, 12.136], [9.532, 6.23, 11.072], [2.347, 10.496, 7.301], [4.374, 0.682, 13.394], [4.578, 6.407, 7.78], [9.419, 3.337, 9.973], [3.075, 3.457, 10.692], [6.983, 6.368, 10.622], [9.309, 2.005, 13.021], [7.896, 7.128, 7.947], [5.435, 1.147, 6.711], [3.135, 2.264, 6.204], [9.962, 4.317, 6.992], [9.443, 1.765, 10.42], [4.354, 2.448, 8.606], [2.32, 7.533, 7.69], [6.473, 6.124, 6.021], [8.878, 5.3, 6.268], [1.109, 0.936, 5.184], [4.054, 8.36, 9.475], [0.96, 6.769, 8.165], [9.624, 3.639, 8.438], [4.681, 8.892, 6.915], [5.628, 5.337, 7.172], [1.714, 1.891, 9.182], [3.78, 10.468, 5.106], [0.695, 8.016, 11.493], [1.374, 2.351, 14.688], [0.859, 9.939, 9.531], [5.774, 5.193, 21.561], [7.029, 1.691, 23.142], [8.45, 3.479, 18.191], [5.989, 1.624, 19.332], [8.497, 5.195, 21.747], [5.775, 1.692, 21.56], [5.737, -0.058, 23.517], [5.006, 7.117, 16.869], [5.735, 6.948, 23.516], [5.221, 8.076, 15.02], [7.999, 8.248, 15.304], [6.919, -0.156, 19.089], [0.482, 3.444, 23.508], [9.614, 6.944, 22.035], [1.502, -0.351, 18.887], [9.756, 6.928, 19.985], [4.541, 3.485, 19.862], [3.256, 0.11, 18.006], [1.306, 6.259, 16.696], [7.031, 8.69, 23.142], [9.702, 1.741, 17.818], [3.25, 1.694, 21.756], [5.778, 8.689, 21.558], [9.612, 3.444, 22.034], [0.483, -0.057, 23.509], [7.118, 2.011, 17.623], [8.499, 8.693, 21.748], [6.521, 6.111, 15.967], [4.944, 6.885, 19.934], [4.361, 6.946, 22.046], [7.676, 5.404, 18.658], [8.179, 6.942, 23.565], [2.924, 3.444, 23.568], [7.093, 3.287, 19.749], [5.736, 3.446, 23.517], [2.156, 2.01, 18.512], [8.177, 3.444, 23.56], [1.774, 8.692, 23.142], [3.034, -0.144, 16.048], [0.482, 6.943, 23.509], [4.916, 5.087, 17.709], [1.596, 9.395, 13.898], [5.956, 5.097, 19.508], [3.285, 3.852, 13.625], [0.415, 1.498, 19.355], [0.525, 5.188, 21.552], [10.035, 3.481, 19.79], [1.775, 5.191, 23.141], [7.031, 5.194, 23.142], [10.115, 5.228, 17.608], [4.449, -0.001, 19.892], [8.128, 4.1, 16.326], [9.612, -0.056, 22.036], [3.247, 8.696, 21.756], [2.923, -0.056, 23.571], [3.248, 5.195, 21.755], [0.522, 1.692, 21.554], [8.178, -0.058, 23.564], [4.363, -0.056, 22.047], [9.743, -0.027, 19.985], [6.89, 6.986, 14.143], [0.141, 8.694, 19.32], [5.625, 8.797, 19.423], [4.364, 3.446, 22.045], [2.08, 4.812, 18.4], [3.476, 3.469, 18.104], [1.207, 4.727, 15.311], [0.524, 8.689, 21.554], [8.495, 1.693, 21.748], [1.776, 1.693, 23.14], [2.922, 6.944, 23.569], [0.455, 5.379, 19.424], [3.505, 3.469, 16.066], [3.265, 8.484, 14.631], [3.11, 6.829, 15.997], [9.481, 4.022, 14.703], [8.522, 5.775, 14.137], [6.58, 7.855, 17.942], [5.916, 4.053, 15.433], [9.389, 8.81, 17.836], [10.616, 7.369, 15.685], [2.497, 0.757, 14.258], [5.634, 5.429, 13.591], [8.629, 0.304, 14.831], [4.22, 8.795, 17.928], [1.287, 7.198, 18.512], [8.458, 6.838, 17.049], [9.763, 8.686, 14.157], [8.227, 0.079, 17.196], [3.825, 5.372, 12.274], [7.28, 2.666, 14.35], [4.583, 1.668, 17.862]]}, "run_times": ["melt and quench of 2 cells with the learned potential PET-MAD, 64 runs (164 atoms): 2,525 to 8,018 s each on 4 vCPUs (AMD EPYC, Intel Xeon).", "r²SCAN relaxation in VASP, 128 runs (164 atoms): 1,011 to 12,956 s each on 16 vCPUs (AMD EPYC, Intel Xeon).", "HSE06 single point in VASP, 4 runs (164 atoms): 1,352 to 2,880 s each on 16 vCPUs (AMD EPYC)."]}